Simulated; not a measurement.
{"step": "(CH3)3CNH* → (CH3)3CN* + H*", "face": "hexagonal MoSi₂(10-11)", "about": "Part of a network of reactions for the thermal atomic layer deposition of MoSi2 on itself. The slab was cut from the crystal at rev-vdW-DF2's lattice (a = 4.612, c = 6.600 Å), and is 6.8 Å thick, with its lowest 45% of atoms held and Si outermost. In rev-vdW-DF2 it had the lowest surface energy, by only 0.7%, of 24 endings of 6 low-index faces that aren't polar, each in its smallest cell, at chemical potentials midway between those of the film's equilibria with its two neighbouring solids. In rev-vdW-DF2's tests of this slab with Cl, CO and an adatom, a finer k-mesh than the energies' moved an energy of adsorption by up to 0.02 eV (1.5%), a wider cell (where the site was the same) by 0.02 eV (1.3%), and more held layers by 0.03 eV (2.0%), where the percentages are of those energies' mean size. The solid MoSi2 of a cycle's reactions is the usual form, against which this one's static energy is +0.028 eV an atom in rev-vdW-DF2. The film is taken to be this form of the crystal, though it may grow in another, or be amorphous.", "method": "Plane-wave PAW DFT in our DFT code. rev-vdW-DF2 made the structures and vibrations, from starts that learned potentials proposed, and r²SCAN+rVV10, optB88-vdW and RPBE are single points on those structures. optB88-vdW is close kin to rev-vdW-DF2, so their agreement shows little, and RPBE has no dispersion, so it binds large fragments too weakly. A star marks what is adsorbed. Each fragment is alone in its cell on a clean face, where a film that grows is crowded and rough. Energies are electronic, with no zero-point energy unless they say so. The slab is Mo18Si42, with its lowest 27 atoms held, in a cell of 1.07 nm² by 25 Å, with a dipole correction. Its k-mesh is 2×2 shifted for structures and 3×3 for energies, which are extrapolated from a Gaussian smearing of 0.2 eV. Each energy had a search for lower electronic states. rev-vdW-DF2's also tested for a magnet, and the other methods have spin only where it found one. Wavenumbers are with the slab held still, so by the reduced mass the stretch of a bond to one of its atoms is too low, by up to about half where that atom is much the lighter. Reactants and products are each at their lowest found, and apart, from runs that aren't among those timed here. Atoms count as bonded within 1.22 times the sum of their covalent radii plus 0.1 Å, and hollows of different stacking aren't told apart.", "search": "The learned potential PET-MAD began 18 scans and 40 guesses with the bonds half made, and refined the lowest, which it also tried at 24 other places. Another learned potential climbed from 32 copies of the lowest tops. DFT tried 4 of the lowest paths, and a lower one may exist. Moves between sites and conformers are taken to be faster than the step. One calculator jumped between all these structures, which is the likely cause of any warning on its trajectory's energy.", "known_errors": ["Against 15 barriers of small molecules on Ru, Rh, Ir and NiAl, derived from measurements (three are those of functionals that match molecular beams, one of them RPBE), the mean absolute error was 0.41 eV (46% of the mean size) in rev-vdW-DF2, 0.50 (55%) in r²SCAN+rVV10, 0.35 (39%) in optB88-vdW and 0.16 (18%) in RPBE. On average rev-vdW-DF2 put the 7 from the gas 0.56 eV (77%) too low, the 5 splittings on the surface 0.29 eV (31%) too low and the 3 recombinations 0.28 eV (22%) too high. In rev-vdW-DF2, 29 differences between them of over 0.2 eV (0.87 on average) were 58% off, and 86% had the right sign. So rev-vdW-DF2 missed our pass mark (0.2 eV and 25%, with differences under 50% off and 85% right in sign). RPBE met it. Trends between faces are barely tested. No measured case had a halogen, a precursor or a large ligand, or was on Mo or a silicide.", "A random 162 steps were searched again on PET-MAD alone, about three times as hard and from another seed. In rev-vdW-DF2 its top was over 0.1 eV lower (about 14% of a typical barrier) in 24, and that much higher in 11. Only 10 of the lower ones were converged saddles that lead to the products, and those were at most 0.5 eV lower.", "As a test of the program alone, VASP made r²SCAN+rVV10 single points on the same structures for 1099 steps of smaller fragments without spin. Its barriers differed from our DFT code's by a mean 0.004 eV (0.6% of their mean size), and by at most 0.03."], "outcome": "The top is a saddle that was converged on DFT's forces, with a negative curvature along its mode. DFT relaxations from its two sides gave the structures before and after it. Those could stop at 0.05 eV/Å, so either may be a shelf and no true minimum.", "top_above_the_reactants_eV": {"rev-vdW-DF2": 1.06, "r²SCAN+rVV10": 1.14, "optB88-vdW": 1.13, "RPBE": 0.93, "range": "0.21 eV, 20% of their mean size (0.08 eV without RPBE)"}, "reaction_energy_eV": {"rev-vdW-DF2": -0.01, "r²SCAN+rVV10": 0.04, "optB88-vdW": -0.04, "RPBE": 0.14, "range": "0.18 eV, of values near zero (0.08 eV without RPBE)", "signs": "differ"}, "rates": {"about": "By transition-state theory, at kT/h over the highest in free energy of the top and the two sides, with no tunnelling, diffusion or count of equivalent paths. Where two fragments meet, a constant is per site, and is to be multiplied by both coverages. The adsorbate's atoms vibrate harmonically on a rigid slab, with imaginary modes and those under 50 cm⁻¹ raised to that, which understates the entropy of what is loosely bound.", "°C": [200, 300, 400], "forward": {"rev-vdW-DF2_zero_point_change_to_the_top_eV": -0.21, "rev-vdW-DF2_prefactor_over_the_top_at_300_°C_per_s": "2.0e+13", "log10_rate_constant_per_s": {"rev-vdW-DF2": [4.2, 5.8, 7.0], "r²SCAN+rVV10": [3.3, 5.1, 6.4], "optB88-vdW": [3.4, 5.2, 6.5], "RPBE": [5.6, 7.0, 8.0], "range": [2.3, 1.9, 1.6], "range_without_RPBE": [0.9, 0.7, 0.6]}}, "backward": {"rev-vdW-DF2_zero_point_change_to_the_top_eV": -0.07, "rev-vdW-DF2_prefactor_over_the_top_at_300_°C_per_s": "2.6e+13", "log10_rate_constant_per_s": {"rev-vdW-DF2": [2.7, 4.6, 6.0], "r²SCAN+rVV10": [2.4, 4.4, 5.8], "optB88-vdW": [1.6, 3.7, 5.2], "RPBE": [5.6, 7.1, 8.1], "range": [4.0, 3.4, 2.9], "range_without_RPBE": [1.1, 0.9, 0.8]}}}, "in_rev-vdW-DF2": {"apart": {"(CH3)3CNH*": "N to 1 Mo and 1 Si", "(CH3)3CN*": "N to 1 Mo and 2 Si", "H*": "H to 1 Mo and 1 Si"}, "along_the_path": {"before": {"eV_against_the_top_on_the_structures_mesh": -0.95, "parting_N14–H15_Å": 1.03, "bonded": "N to 2 Si"}, "top": {"eV_against_the_top_on_the_structures_mesh": 0.0, "parting_N14–H15_Å": 1.48, "bonded": "N to 2 Si"}, "after": {"eV_against_the_top_on_the_structures_mesh": -0.73, "parting_N14–H15_Å": 2.55, "bonded": "N to 2 Si; H to 1 Mo and 1 Si"}}, "at_the_top": {"bonds_to_the_slab_Å": {"N14–Si(s)": [1.79, 1.88]}, "own_bonds_Å": {"C1–C5": 1.53, "C5–C6": 1.53, "C5–C10": 1.53, "C5–N14": 1.49}, "bader_charge_e": -1.27, "bader_charges_e": {"C1": 0.02, "C5": 0.34, "C6": 0.02, "C10": 0.01, "N14": -1.68}, "work_function_eV": {"clean": 5.07, "with_it": 4.32}, "largest_move_of_a_slab_atom_Å": 0.19, "wavenumbers_cm-1": "1381i 50 57 75 193 220 238 250 284 292 361 378 482 518 615 714 773 902 907 931 934 1008 1018 1097 1174 1210 1215 1347 1349 1377 1421 1425 1425 1444 1446 1456 2926 2928 2933 2992 2995 2998 3007 3012 3020", "structure_Å": "C1 0.00 0.00 3.04; H2 1.04 -0.09 2.68; H3 0.02 0.02 4.14; H4 -0.41 0.96 2.69; C5 -0.85 -1.17 2.54; C6 -2.32 -1.00 2.97; H7 -2.93 -1.84 2.61; H8 -2.74 -0.07 2.57; H9 -2.39 -0.97 4.07; C10 -0.29 -2.50 3.06; H11 -0.88 -3.35 2.68; H12 -0.32 -2.52 4.16; H13 0.75 -2.64 2.75; N14 -0.82 -1.20 1.06; H15 -1.33 -2.43 0.39; Si(s) -1.37 0.06 -0.09; Si(s) 0.59 -1.78 -0.04"}}, "run_times": ["a search for a fragment's poses with the learned potential PET-MAD (75 atoms): 963 s on 16 vCPUs (Intel Xeon).", "a search for a step's saddles with the learned potential PET-MAD (75 atoms): 326 s on 16 vCPUs (AMD EPYC).", "rev-vdW-DF2 search for a saddle and its ends in our DFT code, with the learned potential PET-MAD choosing the steps, 2 runs (75 atoms): 521 to 578 s each on 16 vCPUs (AMD EPYC, Intel Xeon).", "rev-vdW-DF2 relaxation of a slab in our DFT code (60 atoms): 35 s on 16 vCPUs (Intel Xeon).", "rev-vdW-DF2 single point on a slab in our DFT code, with a search for lower electronic states, 3 runs (60 to 75 atoms): 21 to 159 s each on 16 vCPUs (AMD EPYC, Intel Xeon).", "r²SCAN+rVV10 single point on a slab in our DFT code, with a search for lower electronic states, 2 runs (60 to 75 atoms): 73 to 94 s each on 16 vCPUs (AMD EPYC, Intel Xeon).", "optB88-vdW single point on a slab in our DFT code, with a search for lower electronic states, 2 runs (60 to 75 atoms): 32 to 38 s each on 16 vCPUs (AMD EPYC, Intel Xeon).", "RPBE single point on a slab in our DFT code, with a search for lower electronic states, 2 runs (60 to 75 atoms): 19 to 33 s each on 16 vCPUs (AMD EPYC, Intel Xeon).", "searches for saddles and their ends with a learned potential, and not DFT (75 atoms): 22 s on one shared H100.", "rev-vdW-DF2 force constants of an adsorbate by finite differences in our DFT code, 3 runs (75 atoms): 330 to 884 s each on 16 vCPUs (AMD EPYC, Intel Xeon)."]}